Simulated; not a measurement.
{"material": "amorphous Hf₀.₈Ti₀.₂O₂ on monolayer MoS₂", "family": "amorphous insulators on monolayer channels", "design": {"channel": "MoS2", "host": "Hf", "guest": "Ti", "share": 0.2, "nitrogen": 0}, "what": "one periodic stack of amorphous Hf₀.₈Ti₀.₂O₂ and monolayer MoS₂, with two interfaces", "formula": "Hf28Mo12Ti7H8O74S24", "method": "A stack is periodic, with one perfect trigonal prismatic sheet of 12 formula units between the two faces of a film of the insulator. The film was melted and quenched alone by the learned potential PET-MAD, with every mass set to 25 u, and four hydrogens on each face, which extra anions balance (two H₂O in an oxide). Restraints kept it within 21 Å, the anions apart, and each hydrogen on an anion near its face. That potential, with D3's dispersion, laid the sheet on the film and set the stack's height. Then r²SCAN+rVV10 relaxed its atoms for up to about eight steps at Γ, and r²SCAN at one other k-point lined up the sheet and the film's middle by the potentials at their atoms. The insulator's edges are medians over 6 cells of the glass alone, which PET-MAD quenched and r²SCAN relaxed. They are from PBE0 with 1/ε∞ of exact exchange, in one snapshot of PET-MAD's zero-point and 300 K vibrations. The sheet is cut from the 2H crystal, as r²SCAN+rVV10 relaxes that. Its edges are the free sheet's in HSE06, each moved as spin–orbit coupling moves r²SCAN's. The code is our DFT code, but for the crystal, the spin–orbit shifts and the glass's ε∞, which are VASP's.", "check_against_measurements": {"summary": "This method failed its check, against 20 barriers for holes by photoemission on MoS₂ and WS₂ of one or more layers. A change of insulator was 1.31 eV off (root mean square), where 0.5 was allowed and predicting no change gives 1.28. The values were 1.0 eV off, and the worst, one each of TiO₂ and ZnO, 2.5 eV. Three changes of channel on silica were 0.95 eV off, against 0.57. Six conduction edges by internal photoemission were from 0.4 eV too low to 1.4 eV too high. These figures are from before hydrogen was tethered to the anions in the melt. The channel's gap, which the barrier for electrons subtracts, is unchecked, as are the density, the permittivity and the bonds.", "properties": {}}, "caveats": ["The barriers rest on the dipoles of the film's faces, which the potential and the assumed amount of hydrogen set, and the standard errors leave that out. The potential feels no long-range field, and nothing keeps a film unpolarised. So a stack's barriers are for the film's middle, between faces whose own can differ by 2 eV. An insulator that is grown on a sheet may meet it quite differently, and its screening of the sheet's gap isn't included.", "A stack has a gap if r²SCAN gives it over 0.3 eV at its one k-point. The others are averaged in, and the mean is unsound if they are the majority.", "By our own rule, a cell is partly crystallised if its cations' strongest Bragg peak is over half a perfect crystal's. Glassy ones have 0.15 to 0.4 of it, and some lie between.", "The hybrid's gaps of these glasses can miss those of real films by about 2 eV either way. Silica's is 9.9 eV against a measured 8.9 (Afanas'ev and Stesmans, 2000).", "The quick quench leaves defects in some films, such as molecules of water, or silicon with under four anions."], "against_photoemission": "This very pair wasn't compared. In the check's HfO₂ on multilayer MoS₂, the barrier for holes is 0.19 eV above the median of 2 series of measurements (whose values span 0.2 eV). This design may miss by another amount.", "this_stack": {"electron_barrier_ev": 1.68, "hole_barrier_ev": 1.825, "r2scan_gap_at_one_k_point_ev": 2.105}, "mean_of_all_stacks": {"electron_barrier_ev": 1.716, "hole_barrier_ev": 1.788, "percent_with_a_gap": 100.0}, "partly_crystallised": false, "strongest_bragg_peak_of_the_cations": 0.235, "closest_pair_across_without_hydrogen": {"atoms": "S–O", "angstrom": 2.97}, "hydrogens_on_no_anion": 0, "quench_ps": 14.1, "structure_from_learned_potential": {"lattice_angstrom": [[11.0, 0.0, 0.0], [-5.5, 9.526, 0.0], [0.0, 0.0, 23.63]], "sites_fractional": [["Mo", 0.17, 0.6782, 0.0763], ["S", 0.8368, 0.3469, 0.013], ["S", 0.8376, 0.3461, 0.1428], ["Mo", 0.3366, 0.0125, 0.0769], ["S", 0.0036, 0.6793, 0.0111], ["S", 0.0052, 0.6802, 0.1424], ["Mo", 0.169, 0.1775, 0.0775], ["S", 0.8388, 0.8463, 0.0104], ["S", 0.837, 0.8455, 0.1422], ["Mo", 0.3368, 0.5128, 0.0765], ["S", 0.0043, 0.1785, 0.0109], ["S", 0.0016, 0.1773, 0.1426], ["Mo", 0.5046, 0.8461, 0.0759], ["S", 0.1698, 0.5115, 0.0106], ["S", 0.1694, 0.5117, 0.1419], ["Mo", 0.5048, 0.3461, 0.0773], ["S", 0.1703, 0.0126, 0.0113], ["S", 0.1697, 0.0119, 0.143], ["Mo", 0.672, 0.6792, 0.0758], ["S", 0.3369, 0.3447, 0.0117], ["S", 0.3371, 0.347, 0.1429], ["Mo", 0.837, 0.0117, 0.0763], ["S", 0.5039, 0.679, 0.0103], ["S", 0.5063, 0.6805, 0.1409], ["Mo", 0.6696, 0.1782, 0.0774], ["S", 0.3369, 0.8461, 0.0107], ["S", 0.3375, 0.8445, 0.1419], ["Mo", 0.8373, 0.5139, 0.0773], ["S", 0.5041, 0.1794, 0.0115], ["S", 0.5037, 0.1796, 0.143], ["Mo", 0.0042, 0.8461, 0.0768], ["S", 0.6706, 0.5112, 0.0108], ["S", 0.6709, 0.5138, 0.1425], ["Mo", 0.0041, 0.3446, 0.0768], ["S", 0.6707, 0.0134, 0.0108], ["S", 0.6703, 0.0115, 0.1424], ["O", 0.1822, 0.6345, 0.823], ["O", 0.6386, 0.1877, 0.7768], ["O", 0.0726, 0.7205, 0.7324], ["Hf", 0.223, 0.1515, 0.6677], ["O", 0.1214, 0.9301, 0.6657], ["Hf", 0.442, 0.9316, 0.4216], ["O", 0.3545, 0.4837, 0.3521], ["Hf", 0.1241, 0.8616, 0.4318], ["O", 0.8578, 0.9806, 0.5249], ["O", 0.3527, 0.9908, 0.2689], ["Hf", 0.9587, 0.5232, 0.419], ["O", 0.2545, 0.3191, 0.8576], ["O", 0.8233, 0.4517, 0.3508], ["O", 0.3084, 0.4772, 0.4625], ["O", 0.1989, 0.5929, 0.6873], ["O", 0.6034, 0.9585, 0.7165], ["O", 0.612, 0.0396, 0.4779], ["Hf", 0.2514, 0.4554, 0.6508], ["O", 0.0443, 0.2245, 0.5051], ["Hf", 0.7234, 0.2621, 0.4994], ["O", 0.5307, 0.4457, 0.268], ["Ti", 0.9238, 0.4314, 0.6094], ["O", 0.4591, 0.6161, 0.6345], ["O", 0.3266, 0.9552, 0.73], ["O", 0.9622, 0.9685, 0.2963], ["Hf", 0.2027, 0.3083, 0.7798], ["O", 0.2201, 0.1352, 0.755], ["O", 0.5972, 0.4538, 0.7728], ["Hf", 0.1665, 0.6984, 0.5269], ["O", 0.4016, 0.3581, 0.6638], ["Ti", 0.6567, 0.4671, 0.3239], ["Ti", 0.9812, 0.0599, 0.4506], ["Hf", 0.8343, 0.2416, 0.8157], ["O", 0.476, 0.7689, 0.4429], ["O", 0.58, 0.216, 0.675], ["O", 0.8759, 0.754, 0.5812], ["O", 0.3175, 0.9211, 0.4897], ["O", 0.1348, 0.2756, 0.2595], ["O", 0.5388, 0.2179, 0.534], ["O", 0.6736, 0.4902, 0.6691], ["O", 0.0602, 0.3642, 0.6017], ["O", 0.6255, 0.2699, 0.2924], ["O", 0.7934, 0.9921, 0.6446], ["Hf", 0.3382, 0.415, 0.2718], ["Hf", 0.921, 0.1316, 0.5828], ["O", 0.5699, 0.4926, 0.559], ["O", 0.043, 0.3484, 0.7879], ["O", 0.0569, 0.6192, 0.6046], ["Ti", 0.1566, 0.4081, 0.5202], ["Hf", 0.2917, 0.6035, 0.3947], ["O", 0.0991, 0.193, 0.3947], ["O", 0.0727, 0.0872, 0.6058], ["Hf", 0.4306, 0.1444, 0.3246], ["O", 0.6429, 0.7504, 0.7122], ["O", 0.3808, 0.7917, 0.3484], ["Hf", 0.2055, 0.79, 0.6605], ["O", 0.9394, 0.8997, 0.7542], ["O", 0.8646, 0.4398, 0.7913], ["O", 0.8904, 0.4148, 0.6841], ["O", 0.017, 0.7155, 0.3706], ["O", 0.9808, 0.9106, 0.4083], ["O", 0.8109, 0.2302, 0.5683], ["O", 0.7629, 0.4559, 0.4665], ["O", 0.832, 0.6371, 0.2689], ["O", 0.2895, 0.217, 0.3236], ["Ti", 0.0301, 0.1516, 0.3136], ["Hf", 0.5631, 0.8291, 0.6429], ["O", 0.0949, 0.4799, 0.3795], ["Hf", 0.7696, 0.5999, 0.5206], ["Hf", 0.0646, 0.541, 0.7567], ["O", 0.2909, 0.6259, 0.5475], ["O", 0.2922, 0.4051, 0.5699], ["O", 0.8278, 0.0709, 0.7909], ["O", 0.5668, 0.0917, 0.371], ["Hf", 0.3239, 0.3149, 0.4021], ["Ti", 0.0399, 0.9052, 0.5835], ["O", 0.1333, 0.268, 0.6909], ["O", 0.3009, 0.9932, 0.3873], ["O", 0.8333, 0.2877, 0.4269], ["O", 0.7706, 0.435, 0.5744], ["Hf", 0.3268, 0.0917, 0.5259], ["O", 0.1892, 0.8654, 0.5786], ["Ti", 0.5171, 0.0573, 0.7215], ["O", 0.5773, 0.8116, 0.5592], ["O", 0.0355, 0.4817, 0.5035], ["Hf", 0.5523, 0.3352, 0.6096], ["O", 0.1979, 0.7053, 0.4384], ["Hf", 0.894, 0.78, 0.3329], ["O", 0.4065, 0.8665, 0.64], ["Hf", 0.7071, 0.382, 0.7333], ["O", 0.518, 0.3454, 0.3776], ["O", 0.9857, 0.6928, 0.4862], ["O", 0.3456, 0.5895, 0.2473], ["O", 0.8214, 0.2242, 0.8958], ["O", 0.6561, 0.6854, 0.487], ["Hf", 0.1235, 0.9147, 0.7654], ["Hf", 0.4643, 0.5953, 0.5381], ["Hf", 0.8009, 0.9451, 0.729], ["O", 0.7069, 0.6387, 0.3582], ["O", 0.3517, 0.1516, 0.6064], ["O", 0.104, 0.9798, 0.5058], ["Hf", 0.671, 0.885, 0.4807], ["O", 0.3436, 0.4838, 0.7424], ["Hf", 0.5411, 0.5376, 0.7129], ["O", 0.3252, 0.2234, 0.4726], ["O", 0.1438, 0.8799, 0.8437], ["O", 0.8148, 0.0031, 0.4209], ["Hf", 0.7617, 0.2439, 0.346], ["O", 0.8796, 0.1769, 0.3121], ["H", 0.3426, 0.8191, 0.3171], ["H", 0.884, 0.6186, 0.2409], ["H", 0.3802, 0.9879, 0.2306], ["H", 0.4246, 0.6824, 0.251], ["H", 0.2855, 0.3122, 0.8947], ["H", 0.1636, 0.8077, 0.8559], ["H", 0.2071, 0.5865, 0.8505], ["H", 0.8261, 0.2811, 0.9277]]}, "structure_after_r2scan": {"lattice_angstrom": [[11.0, 0.0, 0.0], [-5.5, 9.526, 0.0], [0.0, 0.0, 23.63]], "sites_fractional": [["Mo", 0.1678, 0.7146, 0.0774], ["S", 0.8349, 0.3828, 0.0131], ["S", 0.8356, 0.3826, 0.1445], ["Mo", 0.335, 0.0497, 0.0779], ["S", 0.0013, 0.7159, 0.0118], ["S", 0.003, 0.7162, 0.144], ["Mo", 0.1675, 0.2147, 0.079], ["S", 0.8359, 0.8826, 0.0118], ["S", 0.8351, 0.8822, 0.1442], ["Mo", 0.3354, 0.55, 0.0784], ["S", 0.0027, 0.2153, 0.012], ["S", 0.9998, 0.2146, 0.1443], ["Mo", 0.5028, 0.8827, 0.0773], ["S", 0.1688, 0.5481, 0.0116], ["S", 0.1679, 0.549, 0.144], ["Mo", 0.5033, 0.3826, 0.0788], ["S", 0.1684, 0.0499, 0.0121], ["S", 0.1685, 0.0485, 0.1449], ["Mo", 0.669, 0.7156, 0.0776], ["S", 0.3353, 0.3818, 0.0131], ["S", 0.3357, 0.3827, 0.1448], ["Mo", 0.835, 0.049, 0.0778], ["S", 0.5018, 0.7151, 0.0116], ["S", 0.5036, 0.7175, 0.1434], ["Mo", 0.6679, 0.215, 0.0786], ["S", 0.335, 0.8827, 0.0115], ["S", 0.3352, 0.8813, 0.1426], ["Mo", 0.8353, 0.55, 0.0784], ["S", 0.5023, 0.2163, 0.0123], ["S", 0.5016, 0.215, 0.1448], ["Mo", 0.0023, 0.8828, 0.0782], ["S", 0.6685, 0.5484, 0.012], ["S", 0.6696, 0.5504, 0.1445], ["Mo", 0.0024, 0.3819, 0.078], ["S", 0.6687, 0.0495, 0.0118], ["S", 0.6682, 0.0482, 0.1443], ["O", 0.1856, 0.6285, 0.8219], ["O", 0.6389, 0.183, 0.7788], ["O", 0.0707, 0.7105, 0.7318], ["Hf", 0.2239, 0.1421, 0.6666], ["O", 0.1226, 0.9214, 0.6656], ["Hf", 0.442, 0.9169, 0.422], ["O", 0.3547, 0.4696, 0.3516], ["Hf", 0.1233, 0.848, 0.4306], ["O", 0.8599, 0.9693, 0.5246], ["O", 0.352, 0.9722, 0.2712], ["Hf", 0.9602, 0.5092, 0.4184], ["O", 0.2553, 0.3139, 0.8559], ["O", 0.8242, 0.4355, 0.3506], ["O", 0.3111, 0.4648, 0.4618], ["O", 0.1963, 0.5801, 0.6873], ["O", 0.6032, 0.9561, 0.7124], ["O", 0.6127, 0.0261, 0.478], ["Hf", 0.2518, 0.4462, 0.6497], ["O", 0.0458, 0.2132, 0.5036], ["Hf", 0.7238, 0.2497, 0.4988], ["O", 0.5308, 0.4278, 0.2668], ["Ti", 0.9244, 0.4208, 0.6084], ["O", 0.4607, 0.6057, 0.6342], ["O", 0.3271, 0.9449, 0.7287], ["O", 0.9627, 0.9531, 0.2951], ["Hf", 0.2015, 0.2982, 0.778], ["O", 0.2229, 0.1273, 0.7539], ["O", 0.5981, 0.4479, 0.7718], ["Hf", 0.1698, 0.6888, 0.5262], ["O", 0.402, 0.3481, 0.6628], ["Ti", 0.658, 0.4519, 0.3224], ["Ti", 0.9841, 0.048, 0.4497], ["Hf", 0.8356, 0.2372, 0.8169], ["O", 0.4777, 0.7549, 0.4429], ["O", 0.5774, 0.2077, 0.676], ["O", 0.8758, 0.7422, 0.5807], ["O", 0.318, 0.9062, 0.4904], ["O", 0.1369, 0.2584, 0.2584], ["O", 0.539, 0.2059, 0.5333], ["O", 0.6737, 0.4815, 0.6679], ["O", 0.061, 0.3536, 0.6007], ["O", 0.6266, 0.2542, 0.292], ["O", 0.7967, 0.985, 0.6441], ["Hf", 0.339, 0.4001, 0.271], ["Hf", 0.9225, 0.1215, 0.5818], ["O", 0.5703, 0.4814, 0.558], ["O", 0.0417, 0.3389, 0.7865], ["O", 0.0595, 0.6083, 0.6036], ["Ti", 0.1582, 0.3965, 0.5193], ["Hf", 0.2932, 0.5898, 0.394], ["O", 0.1019, 0.1786, 0.3936], ["O", 0.0751, 0.0787, 0.6043], ["Hf", 0.4324, 0.13, 0.3245], ["O", 0.6414, 0.744, 0.7124], ["O", 0.3817, 0.7779, 0.3477], ["Hf", 0.2034, 0.7782, 0.6595], ["O", 0.9418, 0.8994, 0.7529], ["O", 0.8655, 0.4328, 0.7905], ["O", 0.889, 0.405, 0.683], ["O", 0.0153, 0.7001, 0.3704], ["O", 0.9799, 0.8959, 0.4068], ["O", 0.8119, 0.2196, 0.5677], ["O", 0.7647, 0.4441, 0.466], ["O", 0.8379, 0.6171, 0.2695], ["O", 0.2925, 0.2039, 0.3233], ["Ti", 0.0311, 0.1361, 0.3128], ["Hf", 0.5623, 0.8189, 0.6415], ["O", 0.0962, 0.4654, 0.3792], ["Hf", 0.7712, 0.588, 0.5199], ["Hf", 0.0652, 0.5326, 0.7565], ["O", 0.2916, 0.6127, 0.5465], ["O", 0.2935, 0.3943, 0.5693], ["O", 0.8194, 0.0627, 0.7912], ["O", 0.5677, 0.0769, 0.3712], ["Hf", 0.327, 0.3024, 0.4016], ["Ti", 0.0386, 0.8953, 0.5817], ["O", 0.1328, 0.2579, 0.6899], ["O", 0.3028, 0.9812, 0.3884], ["O", 0.8334, 0.273, 0.4268], ["O", 0.7702, 0.4236, 0.574], ["Hf", 0.3277, 0.078, 0.5256], ["O", 0.1872, 0.8553, 0.578], ["Ti", 0.5182, 0.0538, 0.7241], ["O", 0.5809, 0.8003, 0.5586], ["O", 0.0372, 0.4708, 0.5031], ["Hf", 0.552, 0.3248, 0.6086], ["O", 0.2002, 0.6937, 0.4374], ["Hf", 0.8924, 0.7648, 0.3324], ["O", 0.3982, 0.8425, 0.6362], ["Hf", 0.7071, 0.3753, 0.7331], ["O", 0.5204, 0.3304, 0.3772], ["O", 0.9884, 0.6816, 0.4862], ["O", 0.349, 0.5768, 0.2484], ["O", 0.8284, 0.2306, 0.8977], ["O", 0.6596, 0.6747, 0.4861], ["Hf", 0.1225, 0.9061, 0.7635], ["Hf", 0.4663, 0.585, 0.5365], ["Hf", 0.7986, 0.939, 0.7287], ["O", 0.7049, 0.6245, 0.3562], ["O", 0.3519, 0.141, 0.6054], ["O", 0.1039, 0.9687, 0.5041], ["Hf", 0.674, 0.8739, 0.4798], ["O", 0.3434, 0.4728, 0.7413], ["Hf", 0.5415, 0.53, 0.7112], ["O", 0.3269, 0.2099, 0.4721], ["O", 0.1394, 0.8678, 0.8418], ["O", 0.8173, 0.992, 0.4201], ["Hf", 0.7623, 0.228, 0.3459], ["O", 0.881, 0.1618, 0.3118], ["H", 0.3443, 0.8109, 0.3177], ["H", 0.8992, 0.5884, 0.2527], ["H", 0.3547, 0.9499, 0.232], ["H", 0.4087, 0.6709, 0.2616], ["H", 0.2877, 0.3081, 0.8928], ["H", 0.1618, 0.798, 0.8549], ["H", 0.2193, 0.5888, 0.8497], ["H", 0.8307, 0.2918, 0.9274]]}, "definitions": "The barrier for holes is the channel's valence edge less the insulator's, and that for electrons is the insulator's conduction edge less the channel's. By our own rule, the glass's valence edge passes over one filled level for every 20 anions, which in oxides usually puts it 0.2 to 0.7 eV under the highest, and with nitrogen can put it further. Its conduction edge passes over up to as many empty levels that are spread over fewer than ten atoms.", "run_times": ["r²SCAN and HSE06 on the channel in our DFT code, 2 runs (3 to 12 atoms): 8 to 30 s each on 16 vCPUs (AMD EPYC, Intel Xeon).", "melt, quench and vibrations of the glass with PET-MAD, 6 runs (105 atoms): 1,038 to 2,885 s each on 4 vCPUs (AMD EPYC, Intel Xeon).", "r²SCAN relaxation of the glass in our DFT code, 6 runs (105 atoms): 262 to 854 s each on 16 vCPUs (AMD EPYC, Intel Xeon).", "levels of the glass in our DFT code, once with HSE06 and twice with dielectric-dependent PBE0, 6 runs (105 atoms): 416 to 771 s each on 16 vCPUs (AMD EPYC, Intel Xeon).", "melt and quench of the film with PET-MAD, 16 runs (117 atoms): 1,261 to 2,644 s each on 4 vCPUs (AMD EPYC).", "relaxation of the sheet on the film with PET-MAD and D3, 16 runs (153 atoms): 411 to 846 s each on 4 vCPUs (AMD EPYC).", "r²SCAN+rVV10 relaxation of the stack in our DFT code, 16 runs (153 atoms): 72 to 217 s each on 16 vCPUs (AMD EPYC, Intel Xeon)."]}